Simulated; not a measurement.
{"formula": "Tl2SrCaCl6", "space_group": "R3", "property": "spin–orbit splittings at the band edges", "method": {"name": "r²SCAN with spin–orbit coupling", "program": "dft", "known_error": "In our tests on 11 semiconductors with no atom heavier than tellurium, r²SCAN's split-off energies were typically 5% under the measured ones (in Carrier and Wei, arXiv:cond-mat/0403409), while its gaps are usually too narrow, and its spin splittings have had only one test against measurement (Sakano et al., arXiv:1205.3005)."}, "notes": ["The bands, and so the gap, were made self-consistent with spin–orbit coupling, with no atom moved.", "Coordinates of k are in the reciprocal axes of the conventional cell.", "The remaining notes are on the crystal's structure and ground state.", "Without spin–orbit coupling, the gap in r²SCAN+rVV10 of a halide of Tl or Pb is typically about 10% too narrow.", "With spin–orbit coupling a gap in r²SCAN+rVV10 is usually too narrow, so it needn't be nearer the real one than the gap without."], "values": {"r²SCAN_gap_without_the_coupling_eV": 4.85, "r²SCAN_gap_with_the_coupling_eV": 4.48, "valence_top_at": "zone-boundary point k = (0, 0, 1.5)", "conduction_bottom_at": "near k = (0.54, −0.44, 0.98)", "valence_spin_splitting_meV": 0, "valence_spin_splitting_coefficient_α_eV_Å": "under 0.05", "conduction_spin_splitting_meV": 69, "conduction_spin_splitting_coefficient_α_eV_Å": 0.4}, "structure": {"cell": {"a": 7.643, "c": 18.361}, "sites": [["Tl", "3a", 0, 0, 0], ["Tl", "3a", 0, 0, 0.5001], ["Sr", "3a", 0, 0, 0.2279], ["Ca", "3a", 0, 0, 0.7265], ["Cl", "9b", 0.0798, 0.3388, 0.7995], ["Cl", "9b", 0.0874, 0.7266, 0.3017]], "relaxed_in": "r²SCAN+rVV10", "starting_structure": "a calculated one from the Alexandria database"}, "ground_state": {"method": "r²SCAN+rVV10", "program": "dft", "energy_above_hull_meV_per_atom": 47, "magnetic_order": "none"}, "notes_on_the_results": {"notes": ["Without the coupling, neither edge is a threefold level that lies clear of the other bands, so no split-off energy is given.", "Spins at the valence edge: the band's two branches lie within 1 meV of each other. Near the zone-boundary point k = (0, 0, 1.5) they have no splitting that is linear in k, or one with a coefficient under 0.05 eV Å. The fit gives about 0.018, which is too small to be resolved here.", "Spins at the conduction edge: the band's two branches lie 69 meV apart. The edge lies 0.085 Å⁻¹ from the zone-boundary point k = (0, 0.5, 1), where time reversal makes them meet, and 15 meV lower than the band there. Near that point they part by 2αk, with a linear coefficient α of 0.40 eV Å roughly along [3 1 0], 0.27 roughly along [1 3 1], and next to nothing at right angles to both. The spins mix Rashba's pattern with Dresselhaus's. Their component along any one axis makes up at most 65% of their squared length, with each direction of k weighted by its splitting squared. The points that are equivalent to it, or nearly, have other axes, and over them all the share is 41%. Rashba's pattern makes up 47% of the spins' squared length, with the same weights."]}, "run_times": {"this_property": ["r²SCAN single point, 2 runs (10 atoms): 8 s (3×3×3 k-mesh) and 24 s (5×5×5 k-mesh) on 4 vCPUs (Intel Xeon).", "r²SCAN single point with band energies, 2 runs (10 atoms, 3×3×3 k-mesh): 9 s (bands at 10 k-points) and 36 s (bands at 42 k-points) on 4 vCPUs (Intel Xeon).", "r²SCAN+SOC single point with band energies (10 atoms, 3×3×3 k-mesh, with a search for the band edges over many further k-points): 41 s on 16 vCPUs (Intel Xeon).", "Together these used 16 vCPU-minutes."]}}